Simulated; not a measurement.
{"series": "added F, on bare β-Mo₂N(001)", "what_changes": "the coverage", "about": "These values are gathered from the members' own records, and the series may have further members that aren't given here. A pair of members is compared in the methods that have both. The methods disagree on it if two put it in opposite orders, each by more than any stated margin, and it's otherwise too close to tell if one is within that margin. Signs are counted likewise. A percentage is null where the mean size is within the margin. Agreement between methods doesn't show that they're right.", "quantities": [{"quantity": "the mean energy of 1/2 F₂(g) → F(surface), in eV", "methods_and_checks": ["r²SCAN+rVV10, on the lowest structures that a search on learned potentials and DFT's relaxations found. A mean or a change counts from the starting surface. RPBE and rev-vdW-DF2 are single points on the r²SCAN+rVV10 structures and lattice, and of those only rev-vdW-DF2 has dispersion. The cell keeps the untreated lattice, so a modified layer can be strained. Energies have no zero-point, thermal or spin–orbit terms, and none is a barrier. These values haven't been checked against measurements. "], "members": [{"member": "0.7 per nm², or 1/8 for each (1×1) cell of the unreconstructed face", "note": "The added atoms lie on the surface, and break none of its back bonds. Its own record lists a doubt.", "r²SCAN+rVV10": -4.33, "RPBE": -3.79, "rev-vdW-DF2": -4.05}, {"member": "2.8 per nm², or 1/2 for each (1×1) cell of the unreconstructed face", "note": "The added atoms lie on the surface, and break none of its back bonds. Its own record lists a doubt.", "r²SCAN+rVV10": -4.33, "RPBE": -3.8, "rev-vdW-DF2": -4.06}, {"member": "5.5 per nm², or 1 for each (1×1) cell of the unreconstructed face", "note": "The added atoms lie on the surface, and break none of its back bonds. Its own record lists a doubt.", "r²SCAN+rVV10": -4.2, "RPBE": -3.6, "rev-vdW-DF2": -3.93}, {"member": "8.3 per nm², or 3/2 for each (1×1) cell of the unreconstructed face", "note": "The added atoms lie on the surface, and break none of its back bonds. Its own record lists a doubt.", "r²SCAN+rVV10": -4.14, "RPBE": -3.52, "rev-vdW-DF2": -3.87}, {"member": "11.1 per nm², or 2 for each (1×1) cell of the unreconstructed face", "note": "The added atoms lie on the surface, and break none of its back bonds. Its own record lists a doubt.", "r²SCAN+rVV10": -4.07, "RPBE": -3.5, "rev-vdW-DF2": -3.83}, {"member": "16.6 per nm², or 3 for each (1×1) cell of the unreconstructed face", "note": "Back bonds broken in the cell: 16. Added atoms that lie beneath a neighbour: 0. Atoms other than H, N, O, S and halogens that lie over 1.2 Å from the starting places that they best match: 4 Mo (up to 3.1 Å; 4 lifted by over 1.5 Å, and at most 2.3). New bonds among the surface's own atoms: 6 Mo–N. Its own record lists a doubt.", "r²SCAN+rVV10": -3.83, "RPBE": -3.2, "rev-vdW-DF2": -3.53}, {"member": "22.2 per nm², or 4 for each (1×1) cell of the unreconstructed face", "note": "Back bonds broken in the cell: 30. Added atoms that lie beneath a neighbour: 9. Atoms other than H, N, O, S and halogens that lie over 1.2 Å from the starting places that they best match: 8 Mo (up to 5.3 Å; 8 lifted by over 1.5 Å, and at most 4.0). With so many moved, another matching of the atoms could give far fewer broken and new bonds. New bonds among the surface's own atoms: 11 Mo–N and 4 Mo–Mo. Its own record lists a doubt.", "r²SCAN+rVV10": -3.68, "RPBE": -3.17, "rev-vdW-DF2": -3.41}], "agreement": {"margin": 0.03, "all methods": {"on_each_member's_sign": {"agree": 7, "disagree": 0}, "on_each_pair's_order": {"agree": 18, "disagree": 0, "too_close_to_tell": 3}}, "RPBE against r²SCAN+rVV10": {"on_each_member's_sign": {"agree": 7, "disagree": 0}, "on_each_pair's_order": {"agree": 18, "disagree": 0, "too_close_to_tell": 3}, "mean_difference": 0.571, "mean_absolute_difference_as_percent_of_the_mean_size": 14.0, "mean_absolute_difference_in_changes_between_members_as_percent_of_their_mean_size": 19.5}, "rev-vdW-DF2 against r²SCAN+rVV10": {"on_each_member's_sign": {"agree": 7, "disagree": 0}, "on_each_pair's_order": {"agree": 20, "disagree": 0, "too_close_to_tell": 1}, "mean_difference": 0.271, "mean_absolute_difference_as_percent_of_the_mean_size": 6.6, "mean_absolute_difference_in_changes_between_members_as_percent_of_their_mean_size": 6.5}}}, {"quantity": "the change of the work function, in eV", "methods_and_checks": [{"for": ["0.7 per nm², or 1/8 for each (1×1) cell of the unreconstructed face", "2.8 per nm², or 1/2 for each (1×1) cell of the unreconstructed face", "5.5 per nm², or 1 for each (1×1) cell of the unreconstructed face", "8.3 per nm², or 3/2 for each (1×1) cell of the unreconstructed face", "11.1 per nm², or 2 for each (1×1) cell of the unreconstructed face"], "about": "r²SCAN+rVV10, on the lowest structures that a search on learned potentials and DFT's relaxations found. A mean or a change counts from the starting surface. RPBE and rev-vdW-DF2 are single points on the r²SCAN+rVV10 structures and lattice, and of those only rev-vdW-DF2 has dispersion. The cell keeps the untreated lattice, so a modified layer can be strained. Energies have no zero-point, thermal or spin–orbit terms, and none is a barrier. These values haven't been checked against measurements. "}, {"for": ["16.6 per nm², or 3 for each (1×1) cell of the unreconstructed face", "22.2 per nm², or 4 for each (1×1) cell of the unreconstructed face"], "about": "r²SCAN+rVV10, on the lowest structures that a search on learned potentials and DFT's relaxations found. A mean or a change counts from the starting surface. RPBE and rev-vdW-DF2 are single points on the r²SCAN+rVV10 structures and lattice, and of those only rev-vdW-DF2 has dispersion. The cell keeps the untreated lattice, so a modified layer can be strained. Energies have no zero-point, thermal or spin–orbit terms, and none is a barrier. These values haven't been checked against measurements. A rebuilt layer's shift of levels depends on the structure that its search ended in, which all the methods share. In 76 such layers a second search moved it by a mean 22% (0.24 eV) in r²SCAN+rVV10, and by up to 2 eV, with a change of sign. It moved 78 plain overlayers' shifts by a mean 4%, and seven of those by 0.05 to 0.5 eV."}], "members": [{"member": "0.7 per nm², or 1/8 for each (1×1) cell of the unreconstructed face", "note": "Its own record lists a doubt.", "r²SCAN+rVV10": 0.29, "RPBE": 0.28, "rev-vdW-DF2": 0.27}, {"member": "2.8 per nm², or 1/2 for each (1×1) cell of the unreconstructed face", "note": "Its own record lists a doubt.", "r²SCAN+rVV10": 1.14, "RPBE": 1.11, "rev-vdW-DF2": 1.06}, {"member": "5.5 per nm², or 1 for each (1×1) cell of the unreconstructed face", "note": "Its own record lists a doubt.", "r²SCAN+rVV10": 1.91, "RPBE": 1.83, "rev-vdW-DF2": 1.73}, {"member": "8.3 per nm², or 3/2 for each (1×1) cell of the unreconstructed face", "note": "Its own record lists a doubt.", "r²SCAN+rVV10": 2.74, "RPBE": 2.6, "rev-vdW-DF2": 2.47}, {"member": "11.1 per nm², or 2 for each (1×1) cell of the unreconstructed face", "note": "Its own record lists a doubt.", "r²SCAN+rVV10": 3.73, "RPBE": 3.53, "rev-vdW-DF2": 3.38}, {"member": "16.6 per nm², or 3 for each (1×1) cell of the unreconstructed face", "note": "Its own record lists a doubt.", "r²SCAN+rVV10": 3.13, "RPBE": 2.87, "rev-vdW-DF2": 2.67}, {"member": "22.2 per nm², or 4 for each (1×1) cell of the unreconstructed face", "note": "Its own record lists a doubt.", "r²SCAN+rVV10": 2.55, "RPBE": 2.43, "rev-vdW-DF2": 2.27}], "agreement": {"margin": 0.03, "all methods": {"on_each_member's_sign": {"agree": 7, "disagree": 0}, "on_each_pair's_order": {"agree": 21, "disagree": 0}}, "RPBE against r²SCAN+rVV10": {"on_each_member's_sign": {"agree": 7, "disagree": 0}, "on_each_pair's_order": {"agree": 21, "disagree": 0}, "mean_difference": -0.12, "mean_absolute_difference_as_percent_of_the_mean_size": 5.4, "mean_absolute_difference_in_changes_between_members_as_percent_of_their_mean_size": 7.6}, "rev-vdW-DF2 against r²SCAN+rVV10": {"on_each_member's_sign": {"agree": 7, "disagree": 0}, "on_each_pair's_order": {"agree": 21, "disagree": 0}, "mean_difference": -0.234, "mean_absolute_difference_as_percent_of_the_mean_size": 10.6, "mean_absolute_difference_in_changes_between_members_as_percent_of_their_mean_size": 13.0}}}, {"quantity": "the energy to take off MoF(g), in eV", "methods_and_checks": ["r²SCAN+rVV10. Each value is one local removal from the lowest structure that a search found, with ligands from within 5 Å. What stays behind was only relaxed, so a value is an upper bound, and can jump by several eV between members with the atom that was within reach and how well its hole heals. All the methods share those structures, so their agreement doesn't make such a jump a trend in etching. None has been checked against a measurement. RPBE and rev-vdW-DF2 are single points on the r²SCAN+rVV10 structures and lattice, and of those only rev-vdW-DF2 has dispersion. The cell keeps the untreated lattice, so a modified layer can be strained. Energies have no zero-point, thermal or spin–orbit terms, and none is a barrier."], "members": [{"member": "0.7 per nm², or 1/8 for each (1×1) cell of the unreconstructed face", "note": "Bonds cut: 3 Mo–N. It had 1 of its 1 ligand already. Its own record lists a doubt.", "r²SCAN+rVV10": 7.05, "RPBE": 6.35, "rev-vdW-DF2": 7.72}, {"member": "2.8 per nm², or 1/2 for each (1×1) cell of the unreconstructed face", "note": "Bonds cut: 3 Mo–N. It had 1 of its 1 ligand already. Its own record lists a doubt.", "r²SCAN+rVV10": 6.97, "RPBE": 6.21, "rev-vdW-DF2": 7.62}, {"member": "5.5 per nm², or 1 for each (1×1) cell of the unreconstructed face", "note": "Bonds cut: 3 Mo–N. It had 1 of its 1 ligand already. Its own record lists a doubt.", "r²SCAN+rVV10": 6.98, "RPBE": 6.05, "rev-vdW-DF2": 7.54}, {"member": "8.3 per nm², or 3/2 for each (1×1) cell of the unreconstructed face", "note": "Bonds cut: 3 Mo–N. It had 1 of its 1 ligand already. Its own record lists a doubt.", "r²SCAN+rVV10": 6.66, "RPBE": 5.6, "rev-vdW-DF2": 7.2}, {"member": "11.1 per nm², or 2 for each (1×1) cell of the unreconstructed face", "note": "Bonds cut: 3 Mo–N. It had 1 of its 1 ligand already. Its own record lists a doubt.", "r²SCAN+rVV10": 6.6, "RPBE": 5.54, "rev-vdW-DF2": 7.19}], "agreement": {"margin": 0.03, "all methods": {"on_each_member's_sign": {"agree": 5, "disagree": 0}, "on_each_pair's_order": {"agree": 8, "disagree": 0, "too_close_to_tell": 2}}, "RPBE against r²SCAN+rVV10": {"on_each_member's_sign": {"agree": 5, "disagree": 0}, "on_each_pair's_order": {"agree": 9, "disagree": 0, "too_close_to_tell": 1}, "mean_difference": -0.902, "mean_absolute_difference_as_percent_of_the_mean_size": 13.2, "mean_absolute_difference_in_changes_between_members_as_percent_of_their_mean_size": 83.6}, "rev-vdW-DF2 against r²SCAN+rVV10": {"on_each_member's_sign": {"agree": 5, "disagree": 0}, "on_each_pair's_order": {"agree": 8, "disagree": 0, "too_close_to_tell": 2}, "mean_difference": 0.602, "mean_absolute_difference_as_percent_of_the_mean_size": 8.8, "mean_absolute_difference_in_changes_between_members_as_percent_of_their_mean_size": 28.7}}}, {"quantity": "the energy to take off MoF₆(g), in eV", "methods_and_checks": ["r²SCAN+rVV10. Each value is one local removal from the lowest structure that a search found, with ligands from within 5 Å. What stays behind was only relaxed, so a value is an upper bound, and can jump by several eV between members with the atom that was within reach and how well its hole heals. All the methods share those structures, so their agreement doesn't make such a jump a trend in etching. None has been checked against a measurement. RPBE and rev-vdW-DF2 are single points on the r²SCAN+rVV10 structures and lattice, and of those only rev-vdW-DF2 has dispersion. The cell keeps the untreated lattice, so a modified layer can be strained. Energies have no zero-point, thermal or spin–orbit terms, and none is a barrier."], "members": [{"member": "5.5 per nm², or 1 for each (1×1) cell of the unreconstructed face", "note": "Bonds cut: 7 Mo–F and 3 Mo–N. It had 1 of its 6 ligands, and took 5 from other atoms. Its own record lists a doubt.", "r²SCAN+rVV10": 7.94, "RPBE": 5.46, "rev-vdW-DF2": 7.22}, {"member": "8.3 per nm², or 3/2 for each (1×1) cell of the unreconstructed face", "note": "Bonds cut: 3 Mo–N and 8 Mo–F. It had 1 of its 6 ligands, and took 5 from other atoms. Its own record lists a doubt.", "r²SCAN+rVV10": 7.3, "RPBE": 4.58, "rev-vdW-DF2": 6.5}, {"member": "11.1 per nm², or 2 for each (1×1) cell of the unreconstructed face", "note": "Bonds cut: 5 Mo–F and 3 Mo–N. It had 1 of its 6 ligands, and took 5 from other atoms. Its own record lists a doubt.", "r²SCAN+rVV10": 5.98, "RPBE": 3.52, "rev-vdW-DF2": 5.53}, {"member": "16.6 per nm², or 3 for each (1×1) cell of the unreconstructed face", "note": "Bonds cut: 4 Mo–F. It had 5 of its 6 ligands, and took 1 from other atoms. Its own record lists a doubt.", "r²SCAN+rVV10": 4.65, "RPBE": 2.24, "rev-vdW-DF2": 3.94}, {"member": "22.2 per nm², or 4 for each (1×1) cell of the unreconstructed face", "note": "Bonds cut: 4 Mo–F and 1 Mo–Mo. It had 4 of its 6 ligands, and took 2 from other atoms. Its own record lists a doubt.", "r²SCAN+rVV10": 3.64, "RPBE": 1.65, "rev-vdW-DF2": 2.95}], "agreement": {"margin": 0.03, "all methods": {"on_each_member's_sign": {"agree": 5, "disagree": 0}, "on_each_pair's_order": {"agree": 10, "disagree": 0}}, "RPBE against r²SCAN+rVV10": {"on_each_member's_sign": {"agree": 5, "disagree": 0}, "on_each_pair's_order": {"agree": 10, "disagree": 0}, "mean_difference": -2.41, "mean_absolute_difference_as_percent_of_the_mean_size": 40.9, "mean_absolute_difference_in_changes_between_members_as_percent_of_their_mean_size": 13.6}, "rev-vdW-DF2 against r²SCAN+rVV10": {"on_each_member's_sign": {"agree": 5, "disagree": 0}, "on_each_pair's_order": {"agree": 10, "disagree": 0}, "mean_difference": -0.674, "mean_absolute_difference_as_percent_of_the_mean_size": 11.4, "mean_absolute_difference_in_changes_between_members_as_percent_of_their_mean_size": 6.5}}}, {"quantity": "the energy to take off NF₃(g), in eV", "methods_and_checks": ["r²SCAN+rVV10. Each value is one local removal from the lowest structure that a search found, with ligands from within 5 Å. What stays behind was only relaxed, so a value is an upper bound, and can jump by several eV between members with the atom that was within reach and how well its hole heals. All the methods share those structures, so their agreement doesn't make such a jump a trend in etching. None has been checked against a measurement. RPBE and rev-vdW-DF2 are single points on the r²SCAN+rVV10 structures and lattice, and of those only rev-vdW-DF2 has dispersion. The cell keeps the untreated lattice, so a modified layer can be strained. Energies have no zero-point, thermal or spin–orbit terms, and none is a barrier."], "members": [{"member": "5.5 per nm², or 1 for each (1×1) cell of the unreconstructed face", "note": "Bonds cut: 5 Mo–F and 5 Mo–N. It had none of its 3 ligands, and took 3 from other atoms. Its own record lists a doubt.", "r²SCAN+rVV10": 13.37, "RPBE": 11.03, "rev-vdW-DF2": 12.59}, {"member": "8.3 per nm², or 3/2 for each (1×1) cell of the unreconstructed face", "note": "Bonds cut: 6 Mo–N and 5 Mo–F. It had none of its 3 ligands, and took 3 from other atoms. Its own record lists a doubt.", "r²SCAN+rVV10": 11.0, "RPBE": 8.77, "rev-vdW-DF2": 10.41}, {"member": "11.1 per nm², or 2 for each (1×1) cell of the unreconstructed face", "note": "Bonds cut: 5 Mo–N and 3 Mo–F. It had none of its 3 ligands, and took 3 from other atoms. Its own record lists a doubt.", "r²SCAN+rVV10": 12.78, "RPBE": 10.68, "rev-vdW-DF2": 12.2}, {"member": "16.6 per nm², or 3 for each (1×1) cell of the unreconstructed face", "note": "Bonds cut: 5 Mo–N and 5 Mo–F. It had none of its 3 ligands, and took 3 from other atoms. Its own record lists a doubt.", "r²SCAN+rVV10": 11.96, "RPBE": 9.63, "rev-vdW-DF2": 10.98}, {"member": "22.2 per nm², or 4 for each (1×1) cell of the unreconstructed face", "note": "Bonds cut: 5 Mo–N and 5 Mo–F. It had none of its 3 ligands, and took 3 from other atoms. Its own record lists a doubt.", "r²SCAN+rVV10": 12.65, "RPBE": 10.44, "rev-vdW-DF2": 11.65}], "agreement": {"margin": 0.03, "all methods": {"on_each_member's_sign": {"agree": 5, "disagree": 0}, "on_each_pair's_order": {"agree": 10, "disagree": 0}}, "RPBE against r²SCAN+rVV10": {"on_each_member's_sign": {"agree": 5, "disagree": 0}, "on_each_pair's_order": {"agree": 10, "disagree": 0}, "mean_difference": -2.24, "mean_absolute_difference_as_percent_of_the_mean_size": 18.2, "mean_absolute_difference_in_changes_between_members_as_percent_of_their_mean_size": 10.8}, "rev-vdW-DF2 against r²SCAN+rVV10": {"on_each_member's_sign": {"agree": 5, "disagree": 0}, "on_each_pair's_order": {"agree": 10, "disagree": 0}, "mean_difference": -0.786, "mean_absolute_difference_as_percent_of_the_mean_size": 6.4, "mean_absolute_difference_in_changes_between_members_as_percent_of_their_mean_size": 22.1}}}, {"quantity": "the energy to take off MoF₂(g), in eV", "methods_and_checks": ["r²SCAN+rVV10. Each value is one local removal from the lowest structure that a search found, with ligands from within 5 Å. What stays behind was only relaxed, so a value is an upper bound, and can jump by several eV between members with the atom that was within reach and how well its hole heals. All the methods share those structures, so their agreement doesn't make such a jump a trend in etching. None has been checked against a measurement. RPBE and rev-vdW-DF2 are single points on the r²SCAN+rVV10 structures and lattice, and of those only rev-vdW-DF2 has dispersion. The cell keeps the untreated lattice, so a modified layer can be strained. Energies have no zero-point, thermal or spin–orbit terms, and none is a barrier."], "members": [{"member": "16.6 per nm², or 3 for each (1×1) cell of the unreconstructed face", "note": "Bonds cut: 1 Mo–N and 3 Mo–F. It had 2 of its 2 ligands already. Its own record lists a doubt.", "r²SCAN+rVV10": 4.3, "RPBE": 2.92, "rev-vdW-DF2": 4.3}, {"member": "22.2 per nm², or 4 for each (1×1) cell of the unreconstructed face", "note": "Bonds cut: 2 Mo–F and 1 Mo–Mo. It had 2 of its 2 ligands already. Its own record lists a doubt.", "r²SCAN+rVV10": 4.01, "RPBE": 3.51, "rev-vdW-DF2": 4.67}], "agreement": {"margin": 0.03, "all methods": {"on_each_member's_sign": {"agree": 2, "disagree": 0}, "on_each_pair's_order": {"agree": 0, "disagree": 1}}, "RPBE against r²SCAN+rVV10": {"on_each_member's_sign": {"agree": 2, "disagree": 0}, "on_each_pair's_order": {"agree": 0, "disagree": 1}, "mean_difference": -0.94, "mean_absolute_difference_as_percent_of_the_mean_size": 22.6, "mean_absolute_difference_in_changes_between_members_as_percent_of_their_mean_size": 303.4}, "rev-vdW-DF2 against r²SCAN+rVV10": {"on_each_member's_sign": {"agree": 2, "disagree": 0}, "on_each_pair's_order": {"agree": 0, "disagree": 1}, "mean_difference": 0.33, "mean_absolute_difference_as_percent_of_the_mean_size": 7.9, "mean_absolute_difference_in_changes_between_members_as_percent_of_their_mean_size": 227.6}}}]}